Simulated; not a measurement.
{"formula": "La2Rh3Ga", "space_group": "R-3m", "property": "Bader charges", "method": {"name": "r²SCAN, with Bader's analysis of the density", "program": "our DFT code", "known_error": "In our tests on over 100 crystals, our DFT code's and VASP's mean charges of an element differed by 0.01 e in the median, and by about 0.3 e at most, in perchlorates, where our DFT code's match a calculation with all the electrons."}, "notes": ["A Bader charge is not an oxidation state: in a salt it's usually smaller, and in an alloy it also counts how the atoms share the space.", "Our own script averages the atoms' charges, and gives any maximum of the density on a bond between two like atoms of a non-metal or metalloid to those atoms.", "Electrons between the atoms, as in an electride, count as an atom's unless the density has a maximum there."], "values": {"mean_charges_e": {"La": 1.3, "Rh": -0.9, "Ga": 0.1}, "mean_basin_volumes_Å3": {"La": 20.0, "Rh": 19.9, "Ga": 14.6}}, "structure": {"cell": {"a": 5.767, "c": 11.912}, "sites": [["La", "6c", 0, 0, 0.3653], ["Rh", "9d", 0.5, 0, 0.5], ["Ga", "3a", 0, 0, 0]], "relaxed_in": "r²SCAN", "starting_structure": "a calculated one from the Alexandria database"}, "ground_state": {"method": "r²SCAN", "program": "our DFT code", "energy_above_hull_meV_per_atom": 0, "magnetic_order": "none"}, "run_times": {"this_property": ["Our DFT code, r²SCAN single point with Bader charges (6 atoms, 10×10×10 k-mesh): 21 s on 4 vCPUs (AMD EPYC)."]}}